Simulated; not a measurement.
{"series": "The Σ73 (11 5 0)[001] symmetric tilt boundary in bcc crystals", "what_changes": "the crystal", "about": "These values are gathered from the members' own records, and the series may have further members that aren't given here. A pair of members is compared in the methods that have both. The methods disagree on it if two put it in opposite orders, each by more than any stated margin, and it's otherwise too close to tell if one is within that margin. Signs are counted likewise. A percentage is null where the mean size is within the margin. Agreement between methods doesn't show that they're right.", "quantities": [{"quantity": "the boundary's energy, in J/m²", "methods_and_checks": ["DFT at 0 K in the DFT code, on the lowest form that a search with potentials found, but for any that was set aside. r²SCAN relaxed it, and PBEsol and RPBE are single points, scaled to their own bulk volumes. The parted faces keep the boundary's repeat, with no larger reconstruction, and may keep part of the boundary. This sort missed its lab check, of clean boundaries in metals. The median of three of our higher-energy boundaries stood for a polycrystal. The energies were measured hot, and ours are at 0 K. Works of separation are unchecked."], "members": [{"member": "Mo", "r²SCAN": 2.308, "PBEsol": 2.246, "RPBE": 2.061}, {"member": "W", "r²SCAN": 3.051, "PBEsol": 2.92, "RPBE": 2.715}], "agreement": {"margin": 0.02, "all methods": {"on_each_member's_sign": {"agree": 2, "disagree": 0}, "on_each_pair's_order": {"agree": 1, "disagree": 0}}, "PBEsol against r²SCAN": {"on_each_member's_sign": {"agree": 2, "disagree": 0}, "on_each_pair's_order": {"agree": 1, "disagree": 0}, "mean_difference": -0.0965, "mean_absolute_difference_as_percent_of_the_mean_size": 3.6, "mean_absolute_difference_in_changes_between_members_as_percent_of_their_mean_size": 9.3}, "RPBE against r²SCAN": {"on_each_member's_sign": {"agree": 2, "disagree": 0}, "on_each_pair's_order": {"agree": 1, "disagree": 0}, "mean_difference": -0.292, "mean_absolute_difference_as_percent_of_the_mean_size": 10.9, "mean_absolute_difference_in_changes_between_members_as_percent_of_their_mean_size": 12.0}}}, {"quantity": "the work of separation, in J/m²", "methods_and_checks": ["DFT at 0 K in the DFT code, on the lowest form that a search with potentials found, but for any that was set aside. r²SCAN relaxed it, and PBEsol and RPBE are single points, scaled to their own bulk volumes. The parted faces keep the boundary's repeat, with no larger reconstruction, and may keep part of the boundary. This sort missed its lab check, of clean boundaries in metals. The median of three of our higher-energy boundaries stood for a polycrystal. The energies were measured hot, and ours are at 0 K. Works of separation are unchecked."], "members": [{"member": "Mo", "r²SCAN": 4.41, "PBEsol": 4.71, "RPBE": 3.8}, {"member": "W", "r²SCAN": 5.06, "PBEsol": 5.24, "RPBE": 4.38}], "agreement": {"margin": 0.04, "all methods": {"on_each_member's_sign": {"agree": 2, "disagree": 0}, "on_each_pair's_order": {"agree": 1, "disagree": 0}}, "PBEsol against r²SCAN": {"on_each_member's_sign": {"agree": 2, "disagree": 0}, "on_each_pair's_order": {"agree": 1, "disagree": 0}, "mean_difference": 0.24, "mean_absolute_difference_as_percent_of_the_mean_size": 5.1, "mean_absolute_difference_in_changes_between_members_as_percent_of_their_mean_size": 18.5}, "RPBE against r²SCAN": {"on_each_member's_sign": {"agree": 2, "disagree": 0}, "on_each_pair's_order": {"agree": 1, "disagree": 0}, "mean_difference": -0.645, "mean_absolute_difference_as_percent_of_the_mean_size": 13.6, "mean_absolute_difference_in_changes_between_members_as_percent_of_their_mean_size": 10.8}}}, {"quantity": "the excess volume, in Å³/Å²", "methods_and_checks": ["DFT at 0 K in the DFT code, on the lowest form that a search with potentials found, but for any that was set aside. r²SCAN relaxed it, and PBEsol and RPBE are single points, scaled to their own bulk volumes. The parted faces keep the boundary's repeat, with no larger reconstruction, and may keep part of the boundary. This sort missed its lab check, of clean boundaries in metals. The median of three of our higher-energy boundaries stood for a polycrystal. The energies were measured hot, and ours are at 0 K. Works of separation are unchecked."], "members": [{"member": "Mo", "r²SCAN": 0.28}, {"member": "W", "r²SCAN": 0.36}]}]}